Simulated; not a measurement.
{"formula": "Ca3LaSn12", "space_group": "P4/mmm", "property": "relaxed structure and formation energy", "method": {"name": "r²SCAN", "program": "dft", "known_error": "On alloys and other crystals with few anions or none in our tests, it missed measured formation enthalpies by 0.05 eV per atom and volumes by 1.5% on average. Its competing phases and elements may have used any of our builds. Put on one zero, their energies agreed within 0.13 meV per atom in nine of ten, but about one magnetic run in fifty ended in another state."}, "notes": ["A learned potential took the relaxation's first steps, and DFT finished it. No distortion of lower symmetry was looked for, except any that an order of spins or orbitals brings, so the crystal may be unstable against one.", "The values with spin–orbit coupling rest on a further run, with no atom moved. All the others leave it out.", "The hull is built from a list of measured and predicted phases of these elements, in the same method. Most of those were relaxed by a learned potential and then loosely by DFT, which in a few left the potential's cell as it was.", "The states at the Fermi level are averaged over about 0.1 eV.", "A label such as Ca1 counts that element's sites, in the structure's order.", "The formation energy is relative to fcc Ca, double hcp La and grey Sn.", "Our list of phases has no other structure of this formula, so none was compared.", "r²SCAN puts grey tin, the reference for Sn, about 0.1 eV per atom too far below white tin, the metal (against the real difference in Mehl et al., arXiv:2010.07168). So a metal's formation energy can be about 0.1 eV too high for each Sn atom, as our fit to measured intermetallics also finds, with a wide scatter. That changes its energy above the hull only where elemental Sn is a competing phase."], "structure": {"cell": {"a": 4.76, "c": 18.961}, "sites": [["Ca", "1a", 0, 0, 0], ["Ca", "2g", 0, 0, 0.249], ["La", "1b", 0, 0, 0.5], ["Sn", "1c", 0.5, 0.5, 0], ["Sn", "1d", 0.5, 0.5, 0.5], ["Sn", "2h", 0.5, 0.5, 0.2476], ["Sn", "4i", 0, 0.5, 0.1241], ["Sn", "4i", 0, 0.5, 0.3711]], "relaxed_in": "r²SCAN", "before_relaxation": {"source": "a calculated one from the Alexandria database", "space_group": "P4/mmm", "cell": {"a": 4.762, "c": 19.175}, "sites": [["Ca", "1a", 0, 0, 0], ["Ca", "2g", 0, 0, 0.2495], ["La", "1b", 0, 0, 0.5], ["Sn", "1c", 0.5, 0.5, 0], ["Sn", "1d", 0.5, 0.5, 0.5], ["Sn", "2h", 0.5, 0.5, 0.2482], ["Sn", "4i", 0, 0.5, 0.1239], ["Sn", "4i", 0, 0.5, 0.3719]]}}, "values": {"formation_energy_eV_per_atom": -0.408, "energy_above_hull_meV_per_atom": 41, "cohesive_energy_eV_per_atom": 3.49, "band_gap_eV": 0.0, "states_at_fermi_level_per_eV_per_atom": 0.39, "unenhanced_sommerfeld_coefficient_mJ_per_K2_per_mol_of_atoms": 0.92, "density_g_per_cm3": 6.51, "volume_Å3_per_atom": 26.86, "magnetic_order": "none", "formation_energy_with_spin_orbit_eV_per_atom": -0.407, "band_gap_with_spin_orbit_eV": 0.0, "states_at_fermi_level_with_spin_orbit_per_eV_per_atom": 0.41, "dimensions_of_bonding": 3, "is_polar": false, "nearest_neighbours_Å": {"Ca–Sn": 3.32, "Sn–Sn": 3.34, "La–Sn": 3.37}, "neighbours": {"Ca1 and Ca2": "12 Sn at 3.32 to 3.37 Å [cuboctahedron]", "La": "12 Sn (4 at 3.37 and 8 at 3.41 Å) [cuboctahedron]", "Sn1, Sn3 and Sn4": "8 Sn at 3.34 to 3.37 Å and 4 Ca at 3.35 to 3.37 Å", "Sn2": "4 La at 3.37 Å and 8 Sn at 3.41 Å [cuboctahedron]", "Sn5": "2 Ca at 3.32 Å, 8 Sn (2 at 3.34, 4 at 3.37 and 2 at 3.41 Å) and 2 La at 3.41 Å [cuboctahedron]"}, "lowest_mixture_of_other_formulas": [{"formula": "CaSn2", "space_group": "R-3m", "share_of_atoms": 0.562, "formation_energy_eV_per_atom": -0.548, "structure_is_by_analogy": true}, {"formula": "La2Sn5", "space_group": "Cmmm", "share_of_atoms": 0.219, "formation_energy_eV_per_atom": -0.641, "structure_is_from": "the Materials Project"}, {"formula": "Sn", "share_of_atoms": 0.219}], "energy_above_that_mixture_meV_per_atom": 41}, "notes_on_the_results": {"notes": ["The relaxed crystal is itself among the listed phases, one from Alexandria.", "No moments survive from a start with parallel spins."]}, "run_times": {"relaxation_and_ground_state": ["The learned potential PET-MAD, first guess at the structure, which DFT may not use (16 atoms): 14 s on 4 vCPUs (AMD EPYC).", "r²SCAN single point, 3 runs (16 atoms): from 14 s (72 k-points, light settings) to 24 s (72 k-points, spin-polarised, light settings) on 4 vCPUs (AMD EPYC), summing to 61 s.", "r²SCAN single point (16 atoms, 512 k-points): 24 s on 16 vCPUs (AMD EPYC).", "r²SCAN relaxation (16 atoms, 98 k-points, 4 steps): 12 s on 16 vCPUs (AMD EPYC).", "r²SCAN single point with band energies (16 atoms, 128 k-points, bands at 75 k-points): 25 s on 16 vCPUs (AMD EPYC).", "r²SCAN single point with density of states (16 atoms, 50 k-points, 400-point k-mesh for the density of states): 14 s on 16 vCPUs (AMD EPYC).", "r²SCAN+SOC single point with density of states (16 atoms, 50 k-points, 400-point k-mesh for the density of states): 33 s on 16 vCPUs (AMD EPYC).", "Together these used 34 vCPU-minutes."]}}